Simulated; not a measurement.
{"formula": "ZnRhTeO6", "space_group": "P-31c", "property": "orbital make-up of the electronic states", "method": {"name": "r²SCAN, with Löwdin's projections of the states", "program": "our DFT code", "known_error": "In our tests on 61 crystals, our DFT code and VASP agreed within 0.05 eV on a centre and 1 point on a share nine times in ten, but another choice of orbitals often changes a share by 10 to 60% of itself, and typically moves a centre by 0.1 eV, or by 0.3 for an early metal's d and 0.7 for a metal's p."}, "notes": ["Our DFT code projects the states on free atoms' orbitals, made orthogonal by Löwdin's method, and our own script averages over energy, so counts and shares are approximate.", "A shell's centre is the mean energy of the middle 80% of its filled states, over all its element's atoms, and its marks are the means around their 10% and 90% points. Its count includes its share of the bonds, so a formally empty shell has one too.", "What a shell has below the lowest energy that is counted, as in the 2s bands of N, O and F, is left out, so its count can be short.", "In our tests against measurement (in arXiv:1505.05245 and arXiv:2007.11150), r²SCAN put the d states of Zn and Cd 1.6 to 3.2 eV too high.", "Energies are from the Fermi level, and states are counted down to −12 eV, or −17 for Zn 3d and Te 5s. A shell may have gaps between its marks, so its centre is a mean and needn't be a level. Weight in a distant band can pull a mark far out, and the centre too.", "Densities of states are of both spins, and are converged to about 5%, except beside narrow peaks and in dips. Those at the Fermi level are averaged over about 0.1 eV, so beside a steep edge they take in its tail.", "The rest of the states lies in shells that aren't named, such as most elements' outer s, or in no orbital, as between the atoms. Most metals' empty p shells aren't projected on, so their neighbours' counts and shares take in part of that weight.", "These states are calculated without spin–orbit coupling, which would split Te 5p.", "The remaining notes are on the crystal's structure and ground state.", "Without a U, r²SCAN can turn an insulating oxide or halide with moments into a metal.", "The magnetic orders were compared without spin–orbit coupling, which is strong on Rh, and can change which is lowest.", "r²SCAN can give a metal moments that are too large, or that the real one lacks, and can choose the wrong order."], "structure": {"cell": {"a": 5.108, "c": 8.853}, "sites": [["Zn", "2b", 0, 0, 0], ["Rh", "2c", "1/3", "2/3", 0.25], ["Te", "2d", "2/3", "1/3", 0.25], ["O", "12i", 0.006, 0.3525, 0.6319]], "relaxed_in": "r²SCAN", "starting_structure": "a calculated one from the Alexandria database"}, "values": {"filled_shells": {"Zn 3d": {"electrons_per_atom": 9.9, "centre_eV": -5.0, "lower_mark_eV": -6.1, "upper_mark_eV": -3.2}, "Rh 4d": {"electrons_per_atom": 7.0, "centre_eV": -3.11, "lower_mark_eV": -6.7, "upper_mark_eV": -0.3}, "Te 5s": {"electrons_per_atom": 0.8, "centre_eV": -10.19, "lower_mark_eV": -10.7, "upper_mark_eV": -4.6}, "Te 5p": {"electrons_per_atom": 1.2, "centre_eV": -6.44, "lower_mark_eV": -7.4, "upper_mark_eV": -3.2}, "O 2p": {"electrons_per_atom": 5.0, "centre_eV": -3.76, "lower_mark_eV": -6.9, "upper_mark_eV": -1.3}}, "states_at_the_fermi_level_per_eV_per_atom": 0.38, "mean_states_per_eV_per_atom_in_ranges_from_the_fermi_level": {"−1.5 to 0 eV": 0.46, "−0.3 to 0 eV": 0.48, "0 to 0.3 eV": 0.26, "0 to 1.5 eV": 0.075}, "shares_at_the_fermi_level_percent": {"Rh 4d": 50, "O 2p": 46, "Te 5p": 1, "Zn 3d": 1, "the rest": 2}, "states_at_the_fermi_level_per_eV_per_atom_of_its_element": {"Zn 3d": 0.03, "Rh 4d": 1.72, "Te 5s": 0.016, "Te 5p": 0.031, "O 2p": 0.27}}, "ground_state": {"method": "r²SCAN", "program": "our DFT code", "energy_above_hull_meV_per_atom": 60, "magnetic_order": "ferromagnetic"}, "notes_on_the_results": {"notes": ["Within 1.5 eV of the Fermi level the density of states, per eV and atom and averaged over about 0.1 eV, is highest (0.72) at −0.55 eV. It stays above half of that from −0.72 to +0.03 eV. Within 1.5 eV of the Fermi level it is lowest (0.000) at +1.30 eV."]}, "run_times": {"this_property": ["Our DFT code, r²SCAN single point with density of states (18 atoms, 256 k-points, 1,800-point k-mesh for the density of states, spin-polarised): 1.9 min on 16 vCPUs (AMD EPYC)."]}}